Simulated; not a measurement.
{"formula": "SrCaNF", "space_group": "R3m", "property": "piezoelectric response", "method": {"name": "r²SCAN, from the Berry phases and stresses of strained cells, the Born charges and the vibrations at Γ, at 0 K", "program": "dft", "known_error": "In our tests of r²SCAN on three crystals like wurtzite, d₃₃ was 2 to 20% from the measured one, and a soft crystal's coefficients, or those whose electrons' and atoms' parts largely cancel, can be much further off."}, "notes": ["The coefficients are the independent ones of one domain, in Voigt's notation, with x along a and y in the plane of a and b. e is for a held strain, and d for a free crystal. Both change sign in the inverted crystal.", "The remaining notes are on the crystal's structure and ground state.", "The gap in r²SCAN is typically 20 to 30% too narrow, by our tests."], "structure": {"cell": {"a": 3.575, "c": 18.539}, "sites": [["Sr", "3a", 0, 0, 0], ["Ca", "3a", 0, 0, 0.1896], ["N", "3a", 0, 0, 0.5899], ["F", "3a", 0, 0, 0.7687]], "relaxed_in": "r²SCAN", "starting_structure": "a calculated one from the Alexandria database"}, "values": {"largest_longitudinal_e_C_per_m2": 0.48, "largest_longitudinal_d_pC_per_N": 16.7, "largest_shear_d_pC_per_N": 36.7, "size_of_hydrostatic_d_pC_per_N": 0.3, "largest_longitudinal_g_mV_m_per_N": 107, "largest_thickness_coupling_k2_percent": 1.2, "largest_shear_thickness_coupling_k2_percent": 3.7, "largest_clamped_film_e31f_C_per_m2": 0.63, "largest_harvesting_figure_GPa": 2.3, "e_C_per_m2": {"e15": 0.17, "e22": 0.41, "e31": 0.09, "e33": -0.1}, "d_pC_per_N": {"d15": 35.2, "d22": 5.2, "d31": 0.6, "d33": -0.8}, "elastic_constants_GPa": {"C11": 135, "C12": 46.0, "C13": 17.4, "C33": 138, "C44": 5.4, "C14": 1.4}}, "ground_state": {"method": "r²SCAN", "program": "dft", "energy_above_hull_meV_per_atom": 72, "magnetic_order": "none"}, "notes_on_the_results": {"notes": ["The longitudinal e is largest in size along (x, y, z) = (0.00, 0.96, 0.27), at +0.48 C/m². Of that, +0.23 comes from the electrons with the atoms held, and +0.25 from the atoms' shifts, to which the vibration at 111 cm⁻¹ (87% F, by kinetic energy) gives +0.21.", "A plate's most nearly longitudinal thickness vibration has a coupling k² of up to 1.2%, with the plate's normal along (x, y, z) = (0.00, 0.84, 0.55). Along it, the static permittivity with the cell held is 16.8, and the stiffness against stretching is 88 GPa. A shear thickness vibration's k² is up to 3.7%, with the normal along a. Its motion is along (x, y, z) = (0.00, −0.03, 1.00), with an e of 0.18 C/m² in size and a stiffness at zero field of 5.3 GPa. The static permittivity along that normal is 18.6.", "In a film that its substrate holds in the plane, the transverse coefficient e₃₁,f, which is the charge on its faces for a stretch in the plane, is up to 0.63 C/m² in size, with the film's normal along (x, y, z) = (0.00, 1.00, 0.06). With that normal, e₃₁,f is −0.63 C/m² for a stretch along (x, y, z) = (1.00, 0.00, 0.00), against −0.31 for one across that. Of the −0.63, −0.27 comes from the electrons with the atoms held, and −0.36 from the atoms' shifts, to which the vibration at 111 cm⁻¹ (87% F, by kinetic energy) gives −0.37. The harvesting figure e₃₁,f²/ε is up to 2.3 GPa, with the normal along (x, y, z) = (0.00, 1.00, 0.07), where the film's relative permittivity is 19.2.", "In size, the largest longitudinal d is 16.7 pC/N, along (x, y, z) = (0.00, 0.86, 0.51). The largest voltage coefficient g of a plate with electrodes on its faces, which is d over the free crystal's permittivity, both along its normal, is 107 mV m/N, along (x, y, z) = (0.00, 0.82, 0.57). The largest shear coefficient of any cut is 36.7 pC/N in size, with the field along a, and the shear in a plane that contains the field. The hydrostatic coefficient, which is the polarisation that an equal pressure on all sides gives, is 0.3 pC/N in size. For a field along the polar axis, in whichever sense gives the larger result, the least of the three principal strain coefficients is −0.6 pC/N. That is no further from zero than its error of 0.8 pC/N, so its sign isn't settled."]}, "run_times": {"this_property": ["r²SCAN DFPT Γ-point phonons, permittivity and Born charges with their ground state (4 atoms, 256 k-points, further k-points of its own for the field's response): 29 s on 4 vCPUs (Intel Xeon).", "r²SCAN single point with Berry-phase polarisation, 5 runs (4 atoms, 7×7×7 k-mesh): 9 to 13 s each on 4 vCPUs (Intel Xeon), summing to 61 s.", "Together these used 6.0 vCPU-minutes."]}}